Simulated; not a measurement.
{"formula": "Cs2HfIBr5", "space_group": "I4mm", "property": "Bader charges", "method": {"name": "r²SCAN+rVV10, with Bader's analysis of the density", "program": "our DFT code", "known_error": "In our tests on over 100 crystals, our DFT code's and VASP's mean charges of an element differed by 0.01 e in the median, and by about 0.3 e at most, in perchlorates, where our DFT code's match a calculation with all the electrons."}, "notes": ["A Bader charge is not an oxidation state: in a salt it's usually smaller, and in an alloy it also counts how the atoms share the space.", "Our own script averages the atoms' charges, and gives any maximum of the density on a bond between two like atoms of a non-metal or metalloid to those atoms.", "The values leave out spin–orbit coupling.", "The remaining notes are on the crystal's structure and ground state.", "The gap of a halide in r²SCAN+rVV10 is typically 25 to 35% too narrow, by our tests.", "With spin–orbit coupling a gap in r²SCAN+rVV10 is usually too narrow, so it needn't be nearer the real one than the gap without."], "structure": {"cell": {"a": 7.741, "c": 10.916}, "sites": [["Cs", "4b", 0, 0.5, 0], ["Hf", "2a", 0, 0, 0.2472], ["I", "2a", 0, 0, 0.5091], ["Br", "2a", 0, 0, 0.0084], ["Br", "8c", 0.2384, 0.2384, 0.2513]], "relaxed_in": "r²SCAN+rVV10", "starting_structure": "a calculated one from the Alexandria database"}, "values": {"mean_charges_e": {"Cs": 0.86, "Hf": 2.29, "I": -0.62, "Br": -0.68}, "mean_basin_volumes_Å3": {"Cs": 38.0, "Hf": 12.6, "I": 45.5, "Br": 38.5}}, "ground_state": {"method": "r²SCAN+rVV10", "program": "our DFT code", "energy_above_hull_meV_per_atom": 7, "magnetic_order": "none"}, "run_times": {"this_property": ["Our DFT code, r²SCAN+rVV10 single point with Bader charges (9 atoms, 5×5×5 k-mesh): 38 s on 4 vCPUs (Intel Xeon)."]}}